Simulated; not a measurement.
{"material": "amorphous B₆₆Zr₁₆Al₁₃Si₅ oxynitride with 38% N", "nominal_atomic_percent": {"Al": 5.53, "B": 28.1, "N": 21.82, "O": 35.6, "Si": 2.13, "Zr": 6.81}, "how_its_cells_were_made": "The learned potential PET-MAD-S 1.6 cooled 6 melts of about 101 atoms (starting temperature 2900 to 3600 K) at 81 to 98 K/ps, with its pressure corrected to DFT's, to 45% of their starting temperature, and then to 300 K in a few ps. VASP, in r²SCAN+rVV10 without spin, then relaxed each glass's atoms and volume at 0 K. Springs kept the hot anions from pairing. So fast a quench leaves more disorder than a real glass has, and the composition may really crystallise or unmix.", "caution": "Some of these results are doubtful; see the notes after them.", "cell": "Number 2 of 6. One cell's values scatter about the glass's.", "atoms_in_the_cell": {"Al": 5, "B": 29, "N": 22, "O": 36, "Si": 2, "Zr": 7}, "structure": {"method": "A learned potential's quench, last relaxed in r²SCAN+rVV10 by our DFT code.", "cubic_cell_side_angstrom": 10.54, "positions_angstrom": {"Al": [[6.6, 5.22, 2.12], [9.63, 6.34, 7.25], [5.83, 4.91, 8.99], [4.4, 1.67, 8.88], [4.39, 6.46, 6.21]], "B": [[4.73, 8.39, 1.63], [7.61, 0.16, 5.95], [9.32, 0.97, 7.73], [4.96, 4.07, 4.03], [9.16, 0.7, 1.97], [9.43, 4.73, 5.58], [9.5, 7.83, 0.43], [5.76, 9.88, 8.13], [0.64, 6.79, 9.62], [2.47, 8.58, 2.64], [6.47, 2.59, 5.62], [5.88, 8.89, 5.89], [5.97, 1.48, 4.21], [6.02, 4.79, 6.18], [2.14, 5.05, 10.39], [6.02, 6.6, 4.45], [2.5, 4.53, 7.05], [1.82, 6.96, 6.44], [0.59, 7.01, 2.08], [2.99, 3.41, 5.14], [1.32, 8.64, 0.52], [7.94, 8.03, 8.99], [9.54, 0.63, 10.11], [4.03, 0.07, 6.58], [6.81, 1.62, 2.02], [7.66, 8.59, 7.18], [5.14, 6.33, 0.2], [7.92, 4.14, 7.38], [0.62, 10.02, 3.19]], "N": [[8.27, 1.78, 2.25], [6.93, 3.7, 6.38], [1.69, 7.84, 1.67], [2.73, 5.9, 6.75], [8.52, 7.63, 7.73], [5.48, 7.65, 5.29], [5.47, 5.26, 4.91], [8.21, 8.08, 10.36], [6.84, 8.91, 8.42], [3.45, 1.05, 7.44], [5.42, 2.76, 4.62], [10.36, 0.28, 2.57], [8.28, 4.57, 2.26], [7.33, 9.28, 5.93], [5.65, 0.37, 9.08], [1.82, 2.66, 4.89], [9.31, 4.39, 7.0], [0.27, 8.06, 10.18], [5.09, 9.69, 6.87], [6.76, 1.17, 5.4], [1.65, 9.28, 3.69], [9.75, 7.31, 1.77]], "O": [[10.1, 4.28, 4.49], [8.79, 5.98, 5.39], [9.03, 3.32, 10.51], [6.84, 6.57, 3.32], [10.33, 1.89, 7.78], [3.44, 4.23, 4.1], [1.84, 9.91, 0.48], [8.87, 0.1, 0.68], [1.22, 4.03, 10.3], [4.91, 3.38, 9.27], [5.58, 5.52, 7.25], [4.8, 7.05, 1.31], [3.8, 8.79, 2.58], [8.84, 0.43, 8.95], [3.33, 1.74, 10.34], [0.5, 6.93, 6.43], [4.99, 6.48, 9.44], [6.07, 0.94, 2.98], [0.08, 2.98, 2.01], [3.27, 4.87, 0.57], [1.49, 3.85, 7.67], [0.12, 1.33, 10.21], [10.28, 5.94, 8.95], [5.28, 4.19, 2.63], [5.59, 9.28, 1.11], [0.76, 5.89, 2.91], [1.9, 6.29, 9.84], [3.44, 3.62, 6.45], [2.51, 8.11, 5.99], [6.19, 2.03, 0.91], [1.01, 10.45, 6.09], [2.73, 2.61, 2.1], [5.98, 5.16, 0.45], [8.74, 0.64, 6.59], [3.47, 10.44, 5.28], [7.54, 4.5, 8.62]], "Si": [[9.03, 3.22, 1.59], [2.12, 9.56, 5.34]], "Zr": [[1.41, 3.82, 3.25], [9.15, 5.98, 3.34], [4.41, 3.25, 0.86], [10.25, 3.78, 8.99], [1.71, 1.33, 0.87], [6.92, 9.94, 10.36], [1.66, 1.76, 6.72]]}}, "density": {"method": "The volume that VASP's r²SCAN+rVV10 gave after the learned potential's quench.", "known_error": "It was 4% from the measured density (root mean square) in 45 oxide glasses and dense films.", "g_per_cm3": 2.88}, "thermal_conductivity": {"method": "Calculated by the harmonic theory of Allen and Feldman, in r²SCAN+rVV10 without spin, by our plane-wave PAW DFT code. That relaxed the cell's atoms again at its volume, to 0.003 eV/Å, and found its force constants by perturbation theory, at 500 eV and Γ. They were interpolated to 4×4×4 wavevectors, with the long-ranged forces of the Born charges. A mode's diffusivity sums its couplings to the others by the heat flux, and we gave that sum's delta function a Gaussian's standard deviation of 1.8 meV, which is four spacings of the lower half of the modes. The modes have Bose–Einstein statistics, and the structure is frozen at every temperature. Anharmonicity, the long free paths of sound waves, any electrons' heat and a film's interfaces are left out.", "known_error": "It usually reads low, and it failed its check on films. For about 55 bulk oxide glasses at room temperature, it gave a median 0.8 of the measured value, and 0.65 to 1.1 for eight in ten. About a quarter of those were measured as diffusivities, which we multiplied by our own heat capacities. For 19 oxide and nitride films the median was 0.8 too, but that range was 0.5 to 1.6, and it predicted the changes between one laboratory's films no better than assuming none. In–Zn and In–Ga–Zn oxides read 0.45 to 0.75, and no oxide of Hf or Zr could be checked. Other temperatures are nearly unchecked, and the cold values can be much lower still, as Si₃N₄'s was at 100 K.", "cautions": ["Some of these results are doubtful; see the notes after them."], "at_300_k_w_per_m_k": 0.78, "along_x_y_and_z_at_300_k_w_per_m_k": [0.746, 0.816, 0.778], "by_temperature_w_per_m_k": {"100 K": 0.378, "150 K": 0.524, "200 K": 0.632, "250 K": 0.715, "300 K": 0.78, "400 K": 0.876, "500 K": 0.94, "600 K": 0.985}, "notes_on_the_results": {"cautions": ["In this cell, some interpolated modes away from Γ are imaginary, and are left out."]}}, "dielectric_response": {"method": "Perturbation theory in r²SCAN+rVV10 by our DFT code, on a shifted 2×2×2 mesh, with the ions' part from the harmonic modes at Γ. One soft mode can dominate that part in a cell.", "known_error": "These weren't themselves checked against measurements. In 356 oxide cells both constants were a median 2% above those of a method in VASP, whose static constant erred by about 25% against measured oxides. That one was 1.6 to 1.8 times too high for five of nine films with much La or Zr, and only 0.4 to 0.6 of the four highest measured constants, those of Nb₂O₅, SrTa₂O₆, LaLuO₃ and a bismuth borate.", "electronic_dielectric_constant": 3.29, "static_dielectric_constant": 8.79, "mean_born_charges_e": {"Al": 2.9, "B": 2.15, "N": -2.13, "O": -1.92, "Si": 3.47, "Zr": 4.62}}, "notes_on_the_results": {"caution": ["In this cell, as last relaxed in r²SCAN+rVV10 by our DFT code, boron has only two neighbours within 2 Å at 1 of 29 sites. The learned potential's fast quench often leaves such atoms, which a real glass needn't have. In r²SCAN+rVV10, cells with them typically have a harmonic mode at 1,800 to 2,100 cm⁻¹, which cells without them lack."]}, "run_times": ["r²SCAN+rVV10 relaxation, perturbation theory with a field and Allen–Feldman sums in our DFT code (101 atoms): 348 s on 16 vCPUs (AMD EPYC)."]}